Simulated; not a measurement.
{"formula": "Cu2S", "space_group": "Pn-3m", "property": "electric field gradients and quadrupole couplings", "method": {"name": "r²SCAN", "program": "dft", "known_error": "In our tests on 74 crystals, 83 quadrupole couplings of various elements lay typically 10% from the measured ones, and within 25% four times in five, though small ones can be far off."}, "notes": ["The gradients are for atoms at rest. Vzz is the tensor's principal value of largest size. A coupling is the size of eQVzz/h, for the isotope's tabulated quadrupole moment Q (Stone, IAEA, INDC(NDS)-0833, 2021).", "The remaining notes are on the crystal's structure and ground state.", "r²SCAN puts Cu's and Ag's filled d levels too high, so such a compound's gap is typically 0.6 to 1.1 eV too narrow, and can close."], "caution": "The crystal's structure or ground state is in some doubt; see the notes after the results.", "values": {"sites": {"Cu": {"Vzz_1e21_V_per_m2": -10.8, "asymmetry": 0.0, "Vzz_axis": "along ⟨111⟩ (towards a neighbouring S)", "isotope": "63Cu", "quadrupole_coupling_size_MHz": 57.3, "highest_NQR_line_MHz": 28.7}, "S": {"Vzz_1e21_V_per_m2": 0.0}}}, "structure": {"origin_choice": 2, "cell": {"a": 4.907}, "sites": [["Cu", "4b", 0, 0, 0], ["S", "2a", 0.25, 0.25, 0.25]], "relaxed_in": "r²SCAN", "starting_structure": "a calculated one from the Open Quantum Materials Database"}, "ground_state": {"method": "r²SCAN", "program": "dft", "energy_above_hull_meV_per_atom": 101, "magnetic_order": "none"}, "notes_on_the_results": {"notes": ["Among the atoms of Cu, Vzz lies along 4 different directions.", "By Löwdin's projections, Cu's d orbitals hold 9.79 electrons, and dxy + dx²−y² − (dxz + dyz)/2 − dz² is +0.16, with z along the axis of Vzz. These counts move charge from anions to cations, so they compare only between sites with like neighbours, and to about 0.03 electron. A positive imbalance makes Vzz more positive, but uneven p orbitals, which aren't counted, often outweigh it.", "The remaining notes are on the crystal's structure and ground state.", "Another structure of this formula, one from the Materials Project in space group P2_1/c, lies 82 meV per atom below the crystal.", "Another structure of this formula, one from the Materials Project in space group P4_32_12, lies 76 meV per atom below the crystal."]}, "run_times": {"this_property": ["r²SCAN single point with electric field gradients (6 atoms, 500 k-points): 5 s on 4 vCPUs (Intel Xeon).", "r²SCAN single point (6 atoms, 500 k-points): 9 s on 4 vCPUs (Intel Xeon).", "Together these used 56 vCPU-seconds."]}}